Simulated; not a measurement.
{"formula": "Sr2CoTiO6", "space_group": "P4/mmm", "property": "plasma frequency and Fermi velocity", "method": {"name": "r²SCAN+U (U = 2.3 eV on Co and 1.4 eV on Ti)", "program": "The DFT code and BoltzTraP2 26.3.1", "known_error": "In our tests on 28 metals, its plasma frequencies missed the measured ones by 13% in the median and were mostly too high, most of all in the magnets Fe and FeSn, at 1.7 and 2.6 times the measured."}, "notes": ["BoltzTraP2 interpolated the bands from 175 irreducible k-points. The sums over the Fermi surface are at 300 K, without spin–orbit coupling. The plasma frequency is Drude's, unscreened. All electrons are taken to have one mean free path λ, which isn't calculated. Correlations that make electrons heavier are left out.", "These figures depend on the U, and this method can leave a real Mott insulator metallic.", "These are the figures of the magnetic order that is given, and can change much with that order.", "The remaining notes are on the crystal's structure and ground state.", "r²SCAN+U can choose the wrong magnetic order, or give one to a crystal that really has none."], "caution": "The crystal's structure or ground state is in some doubt; see the notes after the results.", "structure": {"cell": {"a": 3.906, "c": 7.613}, "sites": [["Sr", "2g", 0, 0, 0.2383], ["Co", "1c", 0.5, 0.5, 0], ["Ti", "1d", 0.5, 0.5, 0.5], ["O", "2e", 0, 0.5, 0.5], ["O", "2f", 0, 0.5, 0], ["O", "2h", 0.5, 0.5, 0.2437]], "relaxed_in": "r²SCAN+U (U = 2.3 eV on Co and 1.4 eV on Ti)", "starting_structure": "a guess, made by putting other elements into a known structure and scaling its cell"}, "values": {"plasma_frequency_eV": 2.21, "rms_fermi_velocity_1e5_m_per_s": 5.49, "resistivity_times_mean_free_path_1e-16_ohm_m2": 55.7, "lowest_plasma_frequency_eV": 2.19, "highest_plasma_frequency_eV": 2.22, "resistivity_times_mean_free_path_along_best_axis_1e-16_ohm_m2": 53.8, "resistivity_times_mean_free_path_along_worst_axis_1e-16_ohm_m2": 56.7, "spin_polarisation_of_current_percent": 100}, "ground_state": {"method": "r²SCAN+U", "program": "dft", "energy_above_hull_meV_per_atom": 48, "magnetic_order": "ferromagnetic"}, "notes_on_the_results": {"notes": ["The plasma frequency is 2.22 eV in the ab plane and 2.19 along c, with a root mean square of 2.21.", "The resistivity times λ is 56.7 × 10⁻¹⁶ Ω m² in the ab plane and 53.8 along c, with a harmonic mean of 55.7.", "The mean plasma frequency is 2.21 eV for the majority spin and 0.00 eV for the minority spin, which add in squares. In these sums the two spins have 0.07 and 0.00 states per eV and atom. With one relaxation time, the current's spin polarisation is 100%, in favour of the majority spin.", "The remaining notes are on the crystal's structure and ground state.", "The Co ions lie on a symmetry axis and, by a rough count from the net moment, may have their d level partly filled, and no run started from a Jahn–Teller distortion that alternates from ion to ion. So r²SCAN+U could have missed a gap that needs such a distortion, or an order of the orbitals or charges.", "The crystal comes out as a metal with its U, which suits insulators: a U favours moments, and an order of charges or orbitals that would open a gap can be missed."]}, "run_times": {"this_property": ["r²SCAN+U single point with band energies, 3 runs (10 atoms, 784 k-points, spin-polarised): from 13 s (bands at 320 k-points) to 22 s (bands at 175 k-points) on 16 vCPUs, summing to 57 s.", "BoltzTraP2, band interpolation and Boltzmann transport, 2 runs (10 atoms, 12 bands): 5 s (72 irreducible k-points) and 6 s (175 irreducible k-points) on 4 vCPUs (Intel Xeon).", "Together these used 16 vCPU-minutes."]}}